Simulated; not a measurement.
{"property": "adsorption energy", "adsorbate": "SiHMe3", "adsorbate_name": "trimethylsilane", "adsorbate_formula": "C3H10Si", "surface": "bare anatase TiO₂(101)", "series": ["Adsorption of trimethylsilyl compounds, Me3SiX, on bare anatase TiO₂(101), changing the group X", "Adsorption of the methylsilanes on bare anatase TiO₂(101), changing the number of methyl groups", "Adsorption of SiHMe3 on bare oxides, changing the oxide"], "definition": "The energy of the slab with one adsorbate, less those of the relaxed clean slab and the free adsorbate, so that a negative one means binding. It has no zero-point, thermal or spin–orbit term.", "method": "Plane-wave PAW DFT, with a dipole correction and Gaussian smearing of 0.01 eV, extrapolated to none. r²SCAN+rVV10 relaxed the slabs at a cutoff of 570 eV with the Γ point. rev-vdW-DF2, RPBE-D3, HSE06-D3 and ωB97M-V are self-consistent single points on those structures, at 510 eV (570 for ωB97M-V). D3 is the dftd3 library's, with zero damping for RPBE and Becke–Johnson damping for HSE06. The free adsorbate is in a box, at Γ, relaxed from a conformer that the learned potential OrbMol chose. The DFT code's cutoffs are the middle of a smooth edge, and its single points have its search for lower electronic states. The slab's runs have no spin, and that with the adsorbate was tested for a magnetic state.", "slab": "The slab was cut from the bulk crystal, with 4 corrugated layers, of which the lowest is held. Its back is bare and relaxed. Its cell has 96 O and 48 Ti, and one adsorbate on one side, which is 0.86 per nm².", "search": "The learned potential PET-MAD with D3 and another learned potential proposed poses from 240 starts and 48 further moves. DFT took a few steps in 10 trials, and went on to relax 4. The search was for the whole molecule, and didn't look for its reactions, whose products may lie much lower. Starts were put in contact, so a barrier may lie between the gas and a structure here.", "known_errors": "Against 25 measured energies of small molecules on bare MgO, TiO₂ and ZnO, r²SCAN+rVV10 passed our check. It missed them by 0.12 eV on average (20% of their mean), always binding too strongly, and changes between like cases by 0.08 eV (23%). The other methods' errors in the energies were 9% in rev-vdW-DF2, 17% in RPBE-D3, 24% in HSE06-D3 and 19% in ωB97M-V. None of those adsorbates had Si, so this case counts as unchecked. In 76 adsorptions of molecules on silicon and, less often, its oxide and nitride, mostly weak ones, the mean differences from our values corrected to CCSD(T) were 8% (0.05 eV) for r²SCAN+rVV10, 10% for rev-vdW-DF2, 12% for ωB97M-V, 15% for RPBE-D3 and 17% for HSE06-D3. In 70 random cases, two searches that were at least as thorough as this one differed by over 0.05 eV in five (by up to 1.2 eV, or about 50%), and in a sixth only one of them found a minimum with the molecule whole. So a lower structure is missed in a few per cent or more. In 25 cases, 1.3 to 2 times the area moved the energy by 0.02 eV on average (1%), and 0.19 at most. In 27 cases on nine crystalline faces, a slab half as thick again moved it by 0.01 eV on average (1%) and 0.08 at most, but on rutile TiO₂(110) the thickness moved it by up to 0.3 eV (12%).", "adsorption_energy_eV": {"r²SCAN+rVV10": -0.72, "rev-vdW-DF2": -0.61, "RPBE-D3": -0.72, "HSE06-D3": -0.87, "ωB97M-V": -0.74}, "agreement": "The 5 functionals agree on the sign. They span 0.26 eV, or 36% of r²SCAN+rVV10's value.", "log10_of_the_desorption_rate_per_s": {"about": "Only an estimate, which takes the binding energy for the barrier. Its prefactor of 1e16 per second is assumed, and could be off by two or three powers of ten. Each 0.1 eV of error in the energy is about another, and r²SCAN+rVV10 mostly binds too strongly, so the true rate is probably higher, and may lie outside the range. A reaction may come first.", "150 °C": {"r²SCAN+rVV10": 7, "range_over_the_functionals": [6, 9]}, "300 °C": {"r²SCAN+rVV10": 10, "range_over_the_functionals": [8, 11]}}, "in_r²SCAN+rVV10": {"geometry": {"about": "A bond here is a distance within 0.4 Å of the sum of two covalent radii, or 0.3 Å with H.", "binding": "1 of its H is bonded to 1 Ti of the surface.", "bonds_to_the_surface": {"adsorbate H (which had bonds to 1 Si) to surface Ti (which had bonds to 5 O)": {"ang": [2.08], "bond_index_ICOBI": [0.1]}}, "height_of_its_lowest_C_over_the_outermost_O_ang": 2.36, "its_most_changed_bonds_free_and_adsorbed_ang": {"Si–H": [[1.492, 1.509]], "Si–C": [[1.87, 1.86], [1.87, 1.861], [1.87, 1.864]]}, "largest_move_in_the_slab_but_for_H_ang": {"O": 0.08}, "shortest_distance_to_its_periodic_images_ang": 5.52}, "parts_of_the_energy_eV": {"straining_the_slab": 0.06, "straining_the_adsorbate": 0.04, "between_its_periodic_images_without_the_slab": 0.0, "joining_the_two_in_those_shapes": -0.82}, "rVV10's_term_within_the_whole_eV": -0.31, "bader_charges_e": {"net_on_the_adsorbate's_atoms": 0.06, "at_its_closest_bonds_before_and_after": {"adsorbate H (which had bonds to 1 Si)": [-0.72, -0.72], "surface Ti (which had bonds to 5 O)": [2.29, 2.3]}}, "dipole_of_the_free_adsorbate_debye": 0.62, "shift_of_the_vacuum_level_on_adsorption_eV": -0.61, "other_relaxed_structures": [{"binding": "Its H is near enough to the surface's Ti for a long or partial bond.", "closest_bonds": ["adsorbate H (which had bonds to 1 C) to surface Ti (which had bonds to 5 O), 2.59 Å"], "energy_from_the_same_zero_eV": -0.63}], "structure": {"about": "In Å, from the slab's nearest atom, with z along the outward normal.", "cell_ang": [[11.325, 0.0, 0.0], [0.0, 10.247, 0.0], [0.0, 0.0, 34.0]], "adsorbate": ["Si -0.55 -1.07 3.25", "H 0.00 -0.95 1.85", "C 0.26 0.30 4.22", "H 1.35 0.19 4.22", "H -0.08 0.31 5.25", "H 0.03 1.27 3.77", "C -0.05 -2.77 3.80", "H 1.03 -2.90 3.76", "H -0.50 -3.52 3.15", "H -0.38 -2.97 4.83", "C -2.40 -0.86 3.18", "H -2.85 -1.64 2.56", "H -2.83 -0.95 4.18", "H -2.67 0.13 2.79"], "nearest_atoms_of_the_slab": ["Ti 0.00 0.00 0.00", "O 1.90 -0.49 0.15", "O -1.90 -0.48 0.09", "O 0.00 -1.94 -0.63", "O -3.77 1.61 0.82", "O -1.88 -3.49 0.80", "O -0.02 1.63 0.84", "Ti -3.79 0.01 -0.07", "O 1.88 -3.50 0.81", "O -3.78 -1.95 -0.60", "Ti 1.88 -2.33 -0.61", "Ti -1.89 -2.32 -0.63", "O -0.01 -5.61 0.17", "O -5.67 -3.51 0.82", "Ti -1.89 -5.10 -0.07", "O -5.67 -0.50 0.18", "O 0.01 0.97 -1.53"]}}, "orbital_levels_from_the_vacuum_eV": {"about": "A thin slab's edges differ from a thick crystal's, and may be those of either face. An empty level within 1.2 eV of the vacuum is left out.", "r²SCAN+rVV10": {"clean_slab_over_the_whole_zone": {"highest_filled": -7.73, "lowest_empty": -4.96}, "free_adsorbate": {"highest_filled": -7.49}, "clean_slab_on_the_mesh": {"highest_filled": -7.85, "lowest_empty": -4.96}, "with_the_adsorbate_on_the_mesh": {"highest_filled": -7.24, "lowest_empty": -4.36, "shares_of_those_on_the_adsorbate": [0.0, 0.0]}}, "HSE06": {"clean_slab_over_the_whole_zone": {"highest_filled": -8.46, "lowest_empty": -4.55}, "free_adsorbate": {"highest_filled": -8.15}, "clean_slab_on_the_mesh": {"highest_filled": -8.58, "lowest_empty": -4.55}, "with_the_adsorbate_on_the_mesh": {"highest_filled": -7.98, "lowest_empty": -3.96, "shares_of_those_on_the_adsorbate": [0.0, 0.0]}}}, "runs_below": "They are those on the slab with its adsorbate, and any that ran out of memory. The references' had like inputs, and are left out with their warnings. The first steps were stopped after six on purpose, which the DFT code can call a failure.", "run_times": ["relaxations with a learned potential, and not DFT (158 atoms): 36 s on one shared H100.", "search for poses with the learned potential PET-MAD-S 1.6.0 and D3 (158 atoms): 1,946 s on 16 vCPUs (AMD EPYC).", "r²SCAN+rVV10 first steps from several poses in the DFT code, 3 runs (158 atoms): 306 to 506 s each on 8 vCPUs (AMD EPYC).", "r²SCAN+rVV10 relaxation, 3 runs (158 atoms): 301 to 362 s each on 8 vCPUs (AMD EPYC).", "r²SCAN+rVV10 single point (158 atoms): 441 s on 8 vCPUs (AMD EPYC).", "run in the DFT code that needed more memory: 246 s on 8 vCPUs (AMD EPYC).", "r²SCAN+rVV10 single point (158 atoms): 161 s on 16 vCPUs (AMD EPYC).", "rev-vdW-DF2 and RPBE single points (158 atoms): 76 s on 8 vCPUs (AMD EPYC).", "HSE06 single point (158 atoms): 18 s on one H200.", "ωB97M-V single point (158 atoms): 37 s on one H200."]}